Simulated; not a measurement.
{"formula": "RbLiTcCl6", "space_group": "P-31c", "property": "altermagnetism and spin splitting", "method": {"name": "r²SCAN+rVV10", "program": "dft", "known_error": "Its classing of a given order agreed with a second analysis for all 137 antiferromagnets in our tests, so it is as sure as the calculated order and structure."}, "notes": ["These values belong to the calculated collinear order, which may well not be the real one, and another order would have others.", "The remaining notes are on the crystal's structure and ground state.", "Without a U, the gap in r²SCAN+rVV10 of a compound with moments on an open d shell can be several times too narrow.", "r²SCAN+rVV10 can choose the wrong magnetic order, or give one to a crystal that really has none."], "structure": {"cell": {"a": 6.338, "c": 14.512}, "sites": [["Rb", "2b", 0, 0, 0], ["Li", "2c", "1/3", "2/3", 0.25], ["Tc", "2d", "2/3", "1/3", 0.25], ["Cl", "12i", 0.0195, 0.3733, 0.6558]], "relaxed_in": "r²SCAN+rVV10", "starting_structure": "a calculated one from the Alexandria database"}, "values": {"is_altermagnet": false, "largest_spin_moment_within_a_sphere_μB": 2.06}, "ground_state": {"method": "r²SCAN+rVV10", "program": "dft", "energy_above_hull_meV_per_atom": 57, "magnetic_order": "antiferromagnetic"}, "notes_on_the_results": {"notes": ["In the calculated order, spins are opposed in 2/3 of the Tc–Tc pairs at 6.34 Å and in 1/3 at 8.13 Å. The real crystal's pattern can be another.", "It isn't an altermagnet, since a translation takes one spin's atoms to the other's, which makes the two spins' bands the same at every k-point. None of the orders that were searched is one."]}}